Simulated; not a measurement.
{"formula": "Y2O3", "space_group": "P-3m1", "property": "point defect", "of": {"defect": "interstitial O"}, "method": {"name": "HSE06 supercell at one k-point, with the atoms held where r²SCAN left them after a search in PBEsol, and corrected for its size", "program": "VASP 6.6.1, with our DFT code for the band gap and the permittivities, and pydefect 0.10.1 for the correction", "known_error": "This sort of defect wasn't checked systematically, but donors' levels deeper than 0.1 eV were 0.3 eV from measured ones on average, and anion vacancies' 0.5 eV."}, "notes": ["Charges from +2 to −2 were calculated, in a supercell of 70 atoms whose images lie 9.7 Å apart. There, at one mean-value k-point, away from Γ, VASP relaxed 21 defect structures with PBEsol, and then, with r²SCAN, the best at each charge that the defect held. A relaxation stops, often at its first step in the second functional, once it is predicted to gain under 4 meV more in the first or 8 meV in the second, and that gain is counted. One that runs out of steps may have up to 50 meV left. The size correction (after Kumagai and Oba) uses a static permittivity of 18.7 to 19.1 by axis.", "VASP then ran HSE06 on six of the defect's structures and on the perfect cell, with the atoms held. Those are the states that were stable in r²SCAN or might become so, and the hybrid hasn't tested any other charge. The valence-band top is the perfect cell's highest level, moved by r²SCAN's step from its k-point to the true top, and the gap of 5.7 eV is HSE06's by our DFT code.", "Only its likeliest places were calculated, so a lower one may have been missed. Only the nearest neighbours are listed, so longer bonds may be left out.", "The remaining notes are on the crystal's structure and ground state.", "The gap in r²SCAN is typically 20 to 30% too narrow, by our tests."], "caution": "Some of these results are doubtful; see the notes after them.", "structure": {"cell": {"a": 3.656, "c": 5.847}, "sites": [["Y", "2d", "1/3", "2/3", 0.2492], ["O", "1a", 0, 0, 0], ["O", "2d", "1/3", "2/3", 0.6467]], "relaxed_in": "r²SCAN", "starting_structure": "a calculated one from the Open Quantum Materials Database"}, "values": {"host_band_gap_eV": 5.75, "stable_charges": [2, 0, -2], "further_charges_may_be_stable": true, "transition_levels": [{"charges": "+2/0", "above_valence_band_eV": 0.02, "below_conduction_band_eV": 5.73}, {"charges": "0/-2", "above_valence_band_eV": 2.7, "below_conduction_band_eV": 3.04}]}, "ground_state": {"method": "r²SCAN", "program": "our DFT code", "energy_above_hull_meV_per_atom": 55, "magnetic_order": "none"}, "notes_on_the_results": {"notes": ["As the Fermi level rises through the gap, the defect's charge goes from +2 to 0, then −2. (+2/0) lies 0.02 eV above the valence-band top and 5.73 eV below the conduction-band bottom. It takes more than one electron at once, but there the charge +1 lies 0.07 eV higher, so near that a negative U isn't shown. (0/−2) lies 2.70 eV above the valence-band top and 3.04 eV below the conduction-band bottom. It takes more than one electron at once (negative U), and there the charge −1 lies 0.50 eV higher.", "Counting from the valence-band top, the study from r²SCAN's energies, in the same gap, has (+2/0) at 0.02 eV; (0/−2) at 2.59 eV.", "At a charge of −2, it has 6 Y at 2.38 to 2.41 Å and 6 O at 2.48 Å. At a charge of 0, it has 1 O at 1.48 Å, and one O atom has moved 0.7 Å away from it. At a charge of +2, it has 2 O at 1.48 to 1.55 Å.", "At a charge of +2, HSE06 leaves a force of 1.6 eV/Å, net of any in the perfect cell, on an atom, so that state might gain up to some tenths of an eV by relaxing.", "That near the valence-band top, and at so high a charge, (+2/0) may not lie in the gap at all, given the error of the correction for the cell's size.", "In the study in r²SCAN, the last hole at a charge of +2 is bound hardly more deeply, if at all, than one that traps itself in the perfect crystal, which gains 0.33 eV with its self-interaction avoided. So it may belong or pass to the host, and that charge may not be stable. HSE06 often makes so wide a gap too narrow, by a few tenths of an eV or, in the widest, by over 2 eV, so levels may lie further from one edge or both than is given, and one just inside the true gap may be missed.", "The remaining notes are on the crystal's structure and ground state.", "The crystal lies 55 meV per atom above another structure of this formula, a measured one (COD 1513300) in space group Ia-3."]}, "run_times": {"this_property": ["Our DFT code, r²SCAN single point (5 atoms, 196 k-points): 2 s on 4 vCPUs (AMD EPYC 9R45).", "Our DFT code, HSE06 single point with band energies (5 atoms, 100 k-points, bands at 2 k-points): 12 s on 16 vCPUs (AMD EPYC).", "Our DFT code, r²SCAN single point with band energies (5 atoms, 320 k-points, bands at 4 k-points): 6 s on 4 vCPUs (AMD EPYC).", "Our DFT code, r²SCAN DFPT Γ-point phonons, permittivity and Born charges with their ground state (5 atoms, 196 k-points, further k-points of its own for the field's response): 24 s on 4 vCPUs (Intel Xeon Platinum 8175M).", "pydefect, finite-size charge corrections, 29 runs: 2 to 5 s each on 4 vCPUs, summing to 83 s.", "Its runs, timed or not, include those on the perfect crystal, and the semilocal search for the defect's structures."]}}